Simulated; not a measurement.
{"formula": "VTe3", "space_group": "P2_1/m", "property": "magnetic ground state among collinear orders", "method": {"name": "r²SCAN+rVV10", "program": "dft", "known_error": "On metals of V to Ni other than oxides and halides in our tests, it told rightly whether a magnet has a net moment or is an antiferromagnet in 82 of 96, made strong magnets' net moments 14% too large on average, and gave moments to 13 of 22 that have no magnetic order. Its competing phases and elements may have used any of our builds. Put on one zero, their energies agreed within 0.13 meV per atom in nine of ten, but about one magnetic run in fifty ended in another state."}, "notes": ["The moments are spins alone, and a site's is that within a sphere whose radius is about 0.4 of its atom's shortest bond.", "The values with spin–orbit coupling rest on a further run, with no atom moved and the spins started along c. All the others leave it out.", "Plain r²SCAN's moments in the antiferromagnetic metals that we tested were about right where the measured ones are large, but 1 to 2 μB too high where those are about 2 μB or less. Plain r²SCAN also gives moments, small or large, to many metals that have no magnetic order."], "caution": "Some of these results are doubtful; see the notes after them.", "structure": {"cell": {"a": 6.096, "b": 3.679, "c": 10.143, "beta": 101.05}, "sites": [["V", "2e", 0.2575, 0.25, 0.3341], ["Te", "2e", 0.051, 0.25, 0.7972], ["Te", "2e", 0.6297, 0.25, 0.8517], ["Te", "2e", 0.707, 0.25, 0.4577]], "relaxed_in": "r²SCAN+rVV10", "starting_structure": "a calculated one from the Alexandria database"}, "values": {"magnetic_order": "antiferromagnetic", "kind_of_order_is_decided_in_this_method": true, "net_moment_μB_per_formula_unit": 0.0, "site_moments_μB": {"V": [1.79, -1.79]}, "with_spin_orbit": {"sizes_of_spin_moments_μB": {"V": 1.8}}, "without_it_on_the_same_k_points": {"sizes_of_spin_moments_μB": {"V": 1.79}}, "list_of_orders": [{"order": "the ground state's order (spins opposed in all of the V–V pairs at 3.72 Å, half at 4.42 Å, all at 6.10 Å and half at 7.00 Å)", "energy_meV_per_magnetic_atom": -29}, {"order": "spins opposed in all of the V–V pairs at 3.72 Å, half at 4.42 Å, half at 6.10 Å and half at 7.00 Å", "energy_meV_per_magnetic_atom": -26}, {"order": "spins opposed in all of the V–V pairs at 3.72 Å, half at 4.42 Å, none at 6.10 Å and half at 7.00 Å", "energy_meV_per_magnetic_atom": -24}, {"order": "spins opposed in none of the V–V pairs at 3.72 Å, none at 4.42 Å, none at 6.10 Å and all at 7.00 Å", "energy_meV_per_magnetic_atom": -0.9}, {"order": "parallel spins", "energy_meV_per_magnetic_atom": 0}]}, "ground_state": {"method": "r²SCAN+rVV10", "program": "dft", "energy_above_hull_meV_per_atom": 135}, "notes_on_the_results": {"notes": ["By their coarse meshes of k-points, the list's energies can be several meV off.", "Started from a learned potential's guess instead, DFT relaxes the crystal into another form, with space group P-1 and 28.48 Å³ per atom, which is 17 meV per atom lower. That form is antiferromagnetic, with moments of up to 1.59 μB within atomic spheres.", "Another structure of this formula, one built by analogy with a form of CrTe₃, in space group P2_1/c, lies 78 meV per atom below the crystal.", "Spins are opposed in all of the V–V pairs at 3.68 Å and in half at 4.43 Å. The spins form alternating (110) layers, 3.1 Å apart.", "This is the lowest state found from 12 collinear starts. The list's distances and energies, per V, are from rougher runs with fewer k-points, on the structure relaxed from parallel spins. With the two compared states relaxed and with the full k-points, this state lies 39 meV per V below parallel spins. The list leaves out further states, from +0.3 up.", "By our own fit to the orders' energies, the couplings compete. So a non-collinear order, which this search leaves out, may be lower.", "In its magnetic order, a distortion shifts atoms by up to 0.01 Å, which is averaged out in the structure that is given."]}}